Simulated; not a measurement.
{"formula": "Tl2CuNiF6", "space_group": "P4/mmm", "property": "Bader charges", "method": {"name": "r²SCAN+U (U = 3 eV on Cu and 2.4 eV on Ni), with Bader's analysis of the density", "program": "our DFT code", "known_error": "In our tests on over 100 crystals, our DFT code's and VASP's mean charges of an element differed by 0.01 e in the median, and by about 0.3 e at most, in perchlorates, where our DFT code's match a calculation with all the electrons."}, "notes": ["A Bader charge is not an oxidation state: in a salt it's usually smaller, and in an alloy it also counts how the atoms share the space.", "Our own script averages the atoms' charges, and gives any maximum of the density on a bond between two like atoms of a non-metal or metalloid to those atoms.", "The values leave out spin–orbit coupling.", "The remaining notes are on the crystal's structure and ground state.", "In our tests on five chlorides and bromides, the gap in r²SCAN with a U was up to 1.5 eV too narrow. We have tested no fluoride, whose gap may be several eV too narrow.", "r²SCAN+U can choose the wrong magnetic order, or give one to a crystal that really has none.", "Where Cu is beyond divalent, the gap and the moments can be false: r²SCAN with a U gave both to LaCuO₃, whose films are paramagnetic metals (Wang et al., arXiv:2504.07369, 2025)."], "values": {"mean_charges_e": {"Tl": 0.89, "Cu": 1.46, "Ni": 1.49, "F": -0.79}, "mean_basin_volumes_Å3": {"Tl": 23.5, "Cu": 9.1, "Ni": 8.5, "F": 12.2}}, "structure": {"cell": {"a": 4.009, "c": 8.578}, "sites": [["Tl", "2g", 0, 0, 0.2574], ["Cu", "1c", 0.5, 0.5, 0], ["Ni", "1d", 0.5, 0.5, 0.5], ["F", "2e", 0, 0.5, 0.5], ["F", "2f", 0, 0.5, 0], ["F", "2h", 0.5, 0.5, 0.2615]], "relaxed_in": "r²SCAN+U (U = 3 eV on Cu and 2.4 eV on Ni)", "starting_structure": "a calculated one, made by putting other elements into a structure from the Materials Project or the Crystallography Open Database and relaxing it with the learned potential PET-OMat"}, "ground_state": {"method": "r²SCAN+U", "program": "our DFT code", "energy_above_hull_meV_per_atom": 22, "magnetic_order": "antiferromagnetic"}, "run_times": {"this_property": ["Our DFT code, r²SCAN+U single point with Bader charges (20 atoms, 150 k-points, spin-polarised): 45 s on 16 vCPUs (Intel Xeon)."]}}